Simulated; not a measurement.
{"formula": "Rb4BaMn3F12", "space_group": "Im-3m", "property": "electric field gradients and quadrupole couplings", "method": {"name": "r²SCAN+U (U = 1.7 eV on Mn)", "program": "dft", "known_error": "In our tests on 74 crystals, none a known magnet or with a U, 83 quadrupole couplings lay typically 10% from the measured ones, but small ones can be far off, and in four salts with nearly degenerate d orbitals Fe's Mössbauer splittings were mostly 1.6 to 3 times too large."}, "notes": ["The gradients are for atoms at rest. Vzz is the tensor's principal value of largest size. A coupling is the size of eQVzz/h, for the isotope's tabulated quadrupole moment Q (Stone, IAEA, INDC(NDS)-0833, 2021). A site's number counts its element's sites in the structure's order.", "The gradients are those of the magnetic state, whose order, uneven filling of the orbitals or slight distortion can give a site a gradient or an asymmetry that the structure's symmetry forbids. Where it makes a site's atoms differ, the largest is given. An NQR line leaves out the hyperfine field of that order, which would split it.", "The remaining notes are on the crystal's structure and ground state.", "In our tests on five chlorides and bromides, the gap in r²SCAN with a U was up to 1.5 eV too narrow. We have tested no fluoride, whose gap may be several eV too narrow.", "r²SCAN+U can choose the wrong magnetic order, or give one to a crystal that really has none."], "structure": {"cell": {"a": 8.891}, "sites": [["Rb", "8c", 0.25, 0.25, 0.25], ["Ba", "2a", 0, 0, 0], ["Mn", "6b", 0, 0.5, 0.5], ["F", "12d", 0.25, 0, 0.5], ["F", "12e", 0.2748, 0, 0]], "relaxed_in": "r²SCAN+U (U = 1.7 eV on Mn)", "starting_structure": "a guess, made by putting other elements into a known structure and scaling its cell"}, "values": {"sites": {"Rb": {"Vzz_1e21_V_per_m2": 4.29, "asymmetry": 0.0, "isotope": "87Rb", "quadrupole_coupling_size_MHz": 13.8, "highest_NQR_line_MHz": 6.92}, "Ba": {"Vzz_1e21_V_per_m2": 0.0}, "Mn": {"Vzz_1e21_V_per_m2": -6.0, "asymmetry": 0.0, "Vzz_axis": "along ⟨100⟩ (towards a neighbouring F)", "isotope": "55Mn", "quadrupole_coupling_size_MHz": 47.9, "highest_NQR_line_MHz": 14.4}, "F1": {"Vzz_1e21_V_per_m2": 5.7, "asymmetry": 0.0}, "F2": {"Vzz_1e21_V_per_m2": 2.18, "asymmetry": 0.0}}}, "ground_state": {"method": "r²SCAN+U", "program": "dft", "energy_above_hull_meV_per_atom": 77, "magnetic_order": "antiferromagnetic"}, "notes_on_the_results": {"notes": ["Among the atoms of Mn, Vzz lies along 3 different directions.", "By Löwdin's projections, Mn's d orbitals hold 5.19 electrons, and dxy + dx²−y² − (dxz + dyz)/2 − dz² is −0.02, with z along the axis of Vzz. These counts move charge from anions to cations, so they compare only between sites with like neighbours, and to about 0.03 electron. A positive imbalance makes Vzz more positive, but uneven p orbitals, which aren't counted, often outweigh it."]}, "run_times": {"this_property": ["r²SCAN+U single point with electric field gradients (40 atoms, 54 k-points, spin-polarised): 32 s on 16 vCPUs (Intel Xeon).", "r²SCAN+U single point (40 atoms, 54 k-points, spin-polarised): 40 s on 16 vCPUs (Intel Xeon).", "Together these used 19 vCPU-minutes."]}}